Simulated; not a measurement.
{"formula": "Pt2VAl", "space_group": "P4/mmm", "property": "optical response and colour of a metal", "method": {"name": "r²SCAN", "program": "dft", "known_error": "In our tests on 21 metals, its reflectance near 633 nm missed the measured one by 4 percentage points in the median, but by 19 to 28 in copper, TiN and AuAl₂, and in an earlier test by 38 in VN."}, "notes": ["The spectrum is that of independent particles, without local fields or spin–orbit coupling. The free electrons' damping isn't calculated, but taken as 0.1 eV. The transitions between bands are smeared by 0.1 eV, and their lifetimes, which would smooth peaks and dips, are left out.", "A reflectance is a flat surface's at normal incidence, and the colour is that of its mirror reflection in daylight. They and ε are means over polarisations. The film is free-standing and has that mean ε, and the sunlight is AM1.5G. The sphere is far smaller than the wavelength, and a value for a range is a mean over photon energy. The dip is the lowest clear local minimum from 390 to 750 nm, and its place is only rough.", "These are the figures of the magnetic order that is given, and can change much with that order. The plasma energy and colour can be far off if the moments are false.", "The lowest plasmon is taken as the first energy at which ε₁ rises through zero with an ε₂ under 2, or under 5 if that zero is sharp. The strongest peak of energy loss can lie far higher. Over 8 eV ε₁ often grazes zero, so the plasmon can be many eV wide, and another zero could have counted. Its energy hasn't been tested against measurement.", "The remaining notes are on the crystal's structure and ground state.", "r²SCAN can give a metal moments that are too large, or that the real one lacks, and can choose the wrong order."], "values": {"unscreened_plasma_energy_of_free_electrons_eV": 3.68, "least_unscreened_plasma_energy_over_polarisations_eV": 2.91, "polarisation_of_plasmon_and_onset": "along c", "lowest_plasmon_eV": 12.66, "interband_onset_eV": null, "reflectance_percent": {"450 nm": 56, "550 nm": 54, "633 nm": 53, "650 nm": 53}, "permittivity_at_633_nm": {"ε1": 8.1, "ε2": 25}, "dip_in_reflectance": {"wavelength_nm": 720, "reflectance_percent": 51}, "interband_ε2": {"0.5 eV": 30, "0.75 eV": 33, "1 eV": 36, "1.25 eV": 29, "1.5 eV": 25, "2 eV": 25, "3 eV": 17, "5 eV": 12}, "colour_CIELAB": {"L*": 79, "a*": -2, "b*": -1, "C*": 2}, "sunlight_absorbed_by_an_opaque_piece_percent": 44, "daylight_through_a_10_nm_film_percent": 17, "width_of_hyperbolic_range_eV": 0.0, "absorption_of_a_small_sphere_in_water_um2_per_um3": {"400 to 700 nm": 11, "700 to 1350 nm": 4.6}, "mean_interband_ε2_from_800_to_2500_nm": 31}, "structure": {"cell": {"a": 2.818, "c": 7.279}, "sites": [["Pt", "2g", 0, 0, 0.2686], ["V", "1c", 0.5, 0.5, 0], ["Al", "1d", 0.5, 0.5, 0.5]], "relaxed_in": "r²SCAN", "starting_structure": "a calculated one from the Alexandria database"}, "ground_state": {"method": "r²SCAN", "program": "dft", "energy_above_hull_meV_per_atom": 31, "magnetic_order": "antiferromagnetic"}, "notes_on_the_results": {"notes": ["The free electrons' plasma energy is 3.68 eV (2.9 across c and 4.9 along c). The plasmon is given for light polarised along c, where the crystal conducts best. That polarisation's ε₁ first rises through zero at 0.86 eV, but with an ε₂ of 30 that is too damped to count as a plasmon. The lowest zero that is sharp, or has little loss, is the plasmon at 12.66 eV.", "Up to 8 eV, the mean ε₂ of the transitions between bands has a local peak of 36 at 0.9 eV. For light polarised along c, the ε₂ of the transitions between bands is already over 1 at 0.3 eV, the lowest energy that is looked at, so no onset is given. A clear window, in which it stays under 1 just above the plasmon, is looked for only where the plasmon lies under 5 eV.", "At 633 nm, by axis, ε is 11 + 21i across c and 2.2 + 33i along c. Depending on the polarisation, it reflects 49% across c and 61% along c, a contrast of 11 points by the unrounded values.", "The absorption of a small sphere of it in water has no strong, clear peak between 0.5 and 5 eV, but rises to 46 μm² per μm³ by 5 eV. The sphere's plasmon needs ε₁ near −3.5 and a small ε₂.", "From 3.66 eV to 4.98 eV, ε₁ is negative for one polarisation and positive for another, and that is the widest of several such stretches. But to count as hyperbolic it has to be larger in size than ε₂ in both, and no such range is 0.05 eV wide. Within that stretch it comes nearest at 4.83 eV, where ε is −2.3 + 12i across c and 2.8 + 14i along c."]}, "run_times": {"this_property": ["r²SCAN single point with independent-particle optics (8 atoms, 810 k-points, 405-point k-mesh for the optics, 120 bands, k·p interpolation between the k-points, spin-polarised): 2.5 min on 4 vCPUs (Intel Xeon)."]}}